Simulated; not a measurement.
{"formula": "Hf2Ti4Au3C3", "space_group": "C2/c", "property": "Mössbauer parameters", "of": {"nucleus": "197Au"}, "method": {"name": "r²SCAN", "program": "dft", "known_error": "Those of linear gold(I) were 11 to 38% too small, and those of square-planar gold(III) up to 1.9 mm/s off, most of all where the measured one is near zero."}, "notes": ["Spin–orbit coupling is left out, which can move the gradients at and beside Hf and Au. In our tests it moved some heavy elements' by next to nothing, and Bi's in Bi₂Se₃ by over half.", "The line was fitted to shifts from −1.47 to +2.45 mm/s, so one outside that range may be further off."], "values": {"sites": {"Au1": {"isomer_shift_mm_per_s": null, "quadrupole_splitting_mm_per_s": -2.02, "Vzz_1e21_V_per_m2": -18.7, "asymmetry": 0.34, "Vzz_axis": "at 35° to its shortest bond (to Ti)"}, "Au2": {"isomer_shift_mm_per_s": null, "quadrupole_splitting_mm_per_s": -2.29, "Vzz_1e21_V_per_m2": -21.3, "asymmetry": 0.26, "Vzz_axis": "at 36° to its shortest bond (to Ti)"}}}, "structure": {"cell": {"a": 9.443, "b": 5.45, "c": 13.954, "beta": 103.1}, "sites": [["Hf", "8f", 0.0473, 0.082, 0.8967], ["Ti", "8f", 0.1105, 0.4133, 0.0807], ["Ti", "8f", 0.225, 0.4179, 0.4193], ["Au", "4e", 0, 0.5098, 0.25], ["Au", "8f", 0.2032, 0.1195, 0.2496], ["C", "4c", 0.25, 0.25, 0], ["C", "8f", 0.0837, 0.2513, 0.4999]], "relaxed_in": "r²SCAN", "starting_structure": "a calculated one from the Open Quantum Materials Database"}, "ground_state": {"method": "r²SCAN", "program": "dft", "energy_above_hull_meV_per_atom": 34, "magnetic_order": "none"}, "notes_on_the_results": {"notes": ["The parameters are for atoms at rest. Velocities are for the γ ray of 77.3 keV. The splitting has the sign of eQVzz, for the ground level's tabulated quadrupole moment Q of +547 mb (Stone, IAEA, INDC(NDS)-0833, 2021). A site's number counts its element's sites in the structure's order.", "At Au1 the isomer shift comes out as +4.59 mm/s.", "At Au2 the isomer shift comes out as +4.67 mm/s.", "By Löwdin's projections in the DFT code, Au1's d orbitals hold 9.58 electrons, and dxy + dx²−y² − (dxz + dyz)/2 − dz² is +0.06, with z along the axis of Vzz; Au2's d orbitals hold 9.58 electrons, and dxy + dx²−y² − (dxz + dyz)/2 − dz² is +0.06, with z along the axis of Vzz. These counts move charge from anions to cations, so they compare only between sites with like neighbours, and to about 0.03 electron. A positive imbalance makes Vzz more positive, but uneven p orbitals, which aren't counted, often outweigh it.", "The isomer shift is against a source in Pt, from the density at the nucleus by a straight line that is fitted to the measured shifts of 12 sites. It misses those by nearly a fifth of their range, so the shift isn't given as a value."]}, "run_times": {"this_property": ["r²SCAN single point with electric field gradients (24 atoms, 576 k-points): 84 s on 16 vCPUs (Intel Xeon).", "r²SCAN single point with electric field gradients on a coarser k-mesh as a check (24 atoms, 288 k-points): 64 s on 16 vCPUs (Intel Xeon).", "r²SCAN single point (24 atoms, 288 k-points): 66 s on 16 vCPUs (Intel Xeon).", "Together these used 57 vCPU-minutes."]}}